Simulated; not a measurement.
{"material": "NiAl(110) on TiSi(210) (FeB structure)", "family": "metal films on silicides and a germanide", "design": {"metal": "NiAl(110)", "substrate": "TiSi(210)"}, "interface": "NiAl(110) on TiSi(210) (FeB structure)", "metal_structure": "caesium chloride", "model": "A clean film on a clean face, at 0 K. It is strained to a common cell with at least six of its atoms to a layer, and never to a smaller one or a multiple of that, even where the two lattices match, so it usually meets the face at many different sites. The work of adhesion is the work to part them, or twice the metal's surface energy if that is less. The contact angle follows from it by the Young–Dupré equation.", "method": "r²SCAN+rVV10 with PAW at 450 eV, in the DFT code. The learned potential PET-MAD searched for the face's reconstruction and the film's placing, and DFT relaxed the lowest that it found, with the ceramic's lower half held and the film's outer layers rigid. There is no dipole correction. Each material's crystal and surface energy, and an insulator's band edges, were calculated once beforehand, and aren't among this design's timed runs.", "check_against_measurements": {"summary": "No measurement of wetting was found for these crystals, so the values are unchecked. On insulating oxides and halides, the same method's changes were 0.73 J/m² off, against 0.84 for predicting none.", "properties": {}}, "known_limit": "The work to part is the strained film's, while the metal's surface energy is the unstrained one. The contact angle, the cap on the work of adhesion and any interface energy therefore mix the two, and may be biased where the strain changes the film's area by over 5%, as it does in this cell. The size of that bias wasn't calculated.", "warnings": ["The film is perfectly ordered, and none of its elements is let gather at a face. Its contact angle is only formal."], "work_of_adhesion_J_per_m2": 3.0, "work_to_part_J_per_m2": 3.0, "work_to_part_before_sides_relax_J_per_m2": 3.48, "work_to_part_by_PET_MAD_J_per_m2": 2.54, "contact_angle_degrees": 60, "metal_surface_energy_J_per_m2": 2.0, "ceramic_surface_energy_mean_of_both_faces_J_per_m2": 1.82, "first_layer_above_highest_ceramic_atom_angstrom": 1.74, "first_layer_to_nearest_ceramic_atom": {"Al–Si": {"least_angstrom": 2.48, "mean_angstrom": 2.63}, "Al–Ti": {"least_angstrom": 2.67, "mean_angstrom": 2.84}, "Ni–Si": {"least_angstrom": 2.28, "mean_angstrom": 2.4}, "Ni–Ti": {"least_angstrom": 2.52, "mean_angstrom": 2.76}}, "in_the_top_angstrom_of_a_cell_of_the_bare_face": "4 Si and 4 Ti", "area_angstrom2": 145.5, "film_principal_strains": [0.0432, 0.0067], "angle_as_laid_between_film_shortest_in_plane_bond_and_face_shortest_repeat_degrees": 0.0, "k_mesh": [5, 1, 1], "crystals": ["TiSi is indexed in Pnma, with a = 6.490 Å, b = 3.627 Å, c = 4.982 Å, as DFT relaxed it. It started from the Materials Project's entry mp-7092, which PET-MAD relaxed first.", "NiAl is indexed in Pm-3m, with a = 2.857 Å, as DFT relaxed it. It started from the Crystallography Open Database's entry 9008802, which PET-MAD relaxed first."], "structure_relaxed_by_PET_MAD": {"cell_angstrom": [[0.0, 4.982, 0.0], [-29.203, 0.0, 0.0], [0.0, 0.0, 27.099]], "elements": ["Si", "Si", "Si", "Si", "Si", "Si", "Ti", "Ti", "Ti", "Ti", "Ti", "Ti", "Ti", "Ti", "Ti", "Ti", "Ti", "Ti", "Si", "Si", "Si", "Si", "Si", "Si", "Si", "Si", "Si", "Si", "Si", "Si", "Ti", "Ti", "Ti", "Ti", "Ti", "Ti", "Ti", "Ti", "Ti", "Ti", "Ti", "Ti", "Si", "Si", "Si", "Si", "Si", "Si", "Si", "Si", "Si", "Si", "Si", "Si", "Ti", "Ti", "Ti", "Ti", "Ti", "Ti", "Ti", "Ti", "Ti", "Ti", "Ti", "Ti", "Si", "Si", "Si", "Si", "Si", "Si", "Si", "Si", "Si", "Si", "Si", "Si", "Ti", "Ti", "Ti", "Ti", "Ti", "Ti", "Ti", "Ti", "Ti", "Ti", "Ti", "Ti", "Si", "Si", "Si", "Si", "Si", "Si", "Al", "Al", "Al", "Al", "Al", "Al", "Al", "Al", "Al", "Al", "Al", "Al", "Ni", "Ni", "Ni", "Ni", "Ni", "Ni", "Ni", "Ni", "Ni", "Ni", "Ni", "Ni", "Al", "Al", "Al", "Al", "Al", "Al", "Al", "Al", "Al", "Al", "Al", "Al", "Ni", "Ni", "Ni", "Ni", "Ni", "Ni", "Ni", "Ni", "Ni", "Ni", "Ni", "Ni", "Al", "Al", "Al", "Al", "Al", "Al", "Al", "Al", "Al", "Al", "Al", "Al", "Ni", "Ni", "Ni", "Ni", "Ni", "Ni", "Ni", "Ni", "Ni", "Ni", "Ni", "Ni", "Al", "Al", "Al", "Al", "Al", "Al", "Al", "Al", "Al", "Al", "Al", "Al", "Ni", "Ni", "Ni", "Ni", "Ni", "Ni", "Ni", "Ni", "Ni", "Ni", "Ni", "Ni"], "positions_angstrom": [[-8.055, 0.749, 5.5], [-17.789, 0.749, 5.5], [-27.524, 0.749, 5.5], [-3.188, 1.74, 5.5], [-12.922, 1.74, 5.5], [-22.657, 1.74, 5.5], [-5.55, 0.601, 5.908], [-15.284, 0.601, 5.908], [-25.019, 0.601, 5.908], [-0.683, 1.888, 5.908], [-10.418, 1.888, 5.908], [-20.152, 1.888, 5.908], [-7.527, 3.137, 6.324], [-17.261, 3.137, 6.324], [-26.995, 3.137, 6.324], [-2.659, 4.334, 6.324], [-12.394, 4.334, 6.324], [-22.128, 4.334, 6.324], [-0.09, 4.316, 6.177], [-9.824, 4.316, 6.177], [-19.559, 4.316, 6.177], [-4.957, 3.154, 6.176], [-14.692, 3.154, 6.176], [-24.426, 3.154, 6.176], [-1.02, 0.675, 8.049], [-10.755, 0.675, 8.049], [-20.489, 0.675, 8.049], [-5.888, 1.815, 8.049], [-15.622, 1.815, 8.049], [-25.356, 1.815, 8.049], [-3.328, 1.853, 8.169], [-13.062, 1.853, 8.169], [-22.796, 1.853, 8.169], [-8.194, 0.637, 8.169], [-17.929, 0.637, 8.169], [-27.663, 0.637, 8.169], [-0.454, 3.131, 8.676], [-10.189, 3.131, 8.676], [-19.923, 3.131, 8.676], [-5.322, 4.342, 8.676], [-15.056, 4.342, 8.676], [-24.79, 4.342, 8.676], [-2.758, 4.26, 8.822], [-12.492, 4.26, 8.822], [-22.226, 4.26, 8.822], [-7.625, 3.213, 8.822], [-17.359, 3.213, 8.822], [-27.094, 3.213, 8.822], [-8.536, 1.713, 10.435], [-18.264, 1.709, 10.466], [-28.009, 1.797, 10.484], [-3.672, 0.798, 10.452], [-13.412, 0.702, 10.477], [-23.134, 0.755, 10.469], [-5.988, 1.899, 10.645], [-15.725, 1.815, 10.644], [-25.447, 1.908, 10.602], [-1.126, 0.724, 10.616], [-10.847, 0.556, 10.615], [-20.583, 0.58, 10.626], [-3.085, 3.214, 11.172], [-12.818, 3.072, 11.19], [-22.561, 3.146, 11.157], [-7.947, 4.311, 11.173], [-17.698, 4.287, 11.193], [-27.416, 4.387, 11.147], [-5.391, 4.357, 11.227], [-15.149, 4.262, 11.226], [-24.87, 4.335, 11.207], [-0.518, 3.295, 11.187], [-10.268, 3.098, 11.215], [-20.002, 3.122, 11.215], [-1.416, 1.984, 12.92], [-11.146, 1.631, 12.993], [-20.938, 1.76, 12.964], [-6.27, 0.716, 13.066], [-16.039, 0.6, 13.216], [-25.781, 0.78, 12.906], [-8.59, 1.777, 12.935], [-18.383, 1.724, 13.025], [-28.066, 1.978, 13.071], [-3.679, 0.816, 12.996], [-13.474, 0.437, 13.03], [-23.248, 0.651, 13.05], [-5.744, 3.158, 13.396], [-15.467, 3.055, 13.348], [-25.236, 3.227, 13.399], [-0.878, 4.554, 13.362], [-10.654, 4.168, 13.423], [-20.358, 4.304, 13.366], [-3.219, 3.396, 13.817], [-12.977, 2.921, 13.819], [-22.73, 3.183, 13.761], [-8.121, 4.27, 13.764], [-17.877, 4.084, 13.824], [-27.584, 4.392, 13.777], [-4.58, 5.085, 15.547], [-2.018, 6.74, 15.506], [-6.901, 8.56, 15.799], [-11.883, 5.671, 15.511], [-9.452, 7.306, 15.542], [-14.238, 9.064, 15.643], [-19.156, 5.55, 15.581], [-16.778, 7.211, 15.561], [-21.503, 8.986, 15.765], [-26.251, 5.482, 15.603], [-23.994, 6.963, 15.605], [-28.944, 8.329, 15.625], [-4.471, 7.503, 15.568], [-2.075, 4.32, 15.645], [-7.012, 6.119, 15.338], [-11.778, 8.204, 15.752], [-9.432, 4.844, 15.603], [-14.285, 6.57, 15.479], [-19.18, 8.022, 15.577], [-16.574, 4.752, 15.57], [-21.485, 6.536, 15.23], [-26.483, 7.97, 15.588], [-23.95, 4.46, 15.588], [-28.708, 5.81, 15.487], [-5.729, 6.959, 17.59], [-3.328, 8.576, 17.595], [-8.142, 5.463, 17.575], [-13.064, 7.194, 17.582], [-10.562, 8.872, 17.636], [-15.459, 5.559, 17.588], [-20.366, 7.1, 17.558], [-17.89, 8.814, 17.57], [-22.758, 5.46, 17.59], [-27.638, 6.977, 17.581], [-25.194, 8.712, 17.585], [-30.028, 5.293, 17.57], [-3.287, 6.076, 17.531], [-30.134, 7.77, 17.607], [-5.716, 4.513, 17.644], [-10.616, 6.376, 17.545], [-8.191, 7.937, 17.66], [-13.023, 4.72, 17.62], [-17.92, 6.328, 17.536], [-15.483, 8.033, 17.551], [-20.252, 4.61, 17.665], [-25.163, 6.225, 17.622], [-22.774, 7.935, 17.572], [-27.616, 4.486, 17.555], [-4.513, 5.42, 19.579], [-2.08, 7.081, 19.579], [-6.947, 8.742, 19.579], [-11.814, 5.42, 19.579], [-9.38, 7.081, 19.579], [-14.248, 8.742, 19.579], [-19.115, 5.42, 19.579], [-16.681, 7.081, 19.579], [-21.548, 8.742, 19.579], [-26.416, 5.42, 19.579], [-23.982, 7.081, 19.579], [-28.849, 8.742, 19.579], [-4.513, 7.911, 19.579], [-2.08, 4.59, 19.579], [-6.947, 6.251, 19.579], [-11.814, 7.911, 19.579], [-9.38, 4.59, 19.579], [-14.248, 6.251, 19.579], [-19.115, 7.911, 19.579], [-16.681, 4.59, 19.579], [-21.548, 6.251, 19.579], [-26.416, 7.911, 19.579], [-23.982, 4.59, 19.579], [-28.849, 6.251, 19.579], [-5.73, 7.081, 21.599], [-3.296, 8.742, 21.599], [-8.164, 5.421, 21.599], [-13.031, 7.081, 21.599], [-10.597, 8.742, 21.599], [-15.464, 5.421, 21.599], [-20.332, 7.081, 21.599], [-17.898, 8.742, 21.599], [-22.765, 5.421, 21.599], [-27.632, 7.081, 21.599], [-25.199, 8.742, 21.599], [-30.066, 5.421, 21.599], [-3.296, 6.251, 21.599], [-30.066, 7.911, 21.599], [-5.73, 4.59, 21.599], [-10.597, 6.251, 21.599], [-8.164, 7.911, 21.599], [-13.031, 4.59, 21.599], [-17.898, 6.251, 21.599], [-15.464, 7.911, 21.599], [-20.332, 4.59, 21.599], [-25.199, 6.251, 21.599], [-22.765, 7.911, 21.599], [-27.632, 4.59, 21.599]]}, "structure_relaxed_by_DFT": {"cell_angstrom": [[0.0, 4.982, 0.0], [-29.203, 0.0, 0.0], [0.0, 0.0, 27.099]], "elements": ["Si", "Si", "Si", "Si", "Si", "Si", "Ti", "Ti", "Ti", "Ti", "Ti", "Ti", "Ti", "Ti", "Ti", "Ti", "Ti", "Ti", "Si", "Si", "Si", "Si", "Si", "Si", "Si", "Si", "Si", "Si", "Si", "Si", "Ti", "Ti", "Ti", "Ti", "Ti", "Ti", "Ti", "Ti", "Ti", "Ti", "Ti", "Ti", "Si", "Si", "Si", "Si", "Si", "Si", "Si", "Si", "Si", "Si", "Si", "Si", "Ti", "Ti", "Ti", "Ti", "Ti", "Ti", "Ti", "Ti", "Ti", "Ti", "Ti", "Ti", "Si", "Si", "Si", "Si", "Si", "Si", "Si", "Si", "Si", "Si", "Si", "Si", "Ti", "Ti", "Ti", "Ti", "Ti", "Ti", "Ti", "Ti", "Ti", "Ti", "Ti", "Ti", "Si", "Si", "Si", "Si", "Si", "Si", "Al", "Al", "Al", "Al", "Al", "Al", "Al", "Al", "Al", "Al", "Al", "Al", "Ni", "Ni", "Ni", "Ni", "Ni", "Ni", "Ni", "Ni", "Ni", "Ni", "Ni", "Ni", "Al", "Al", "Al", "Al", "Al", "Al", "Al", "Al", "Al", "Al", "Al", "Al", "Ni", "Ni", "Ni", "Ni", "Ni", "Ni", "Ni", "Ni", "Ni", "Ni", "Ni", "Ni", "Al", "Al", "Al", "Al", "Al", "Al", "Al", "Al", "Al", "Al", "Al", "Al", "Ni", "Ni", "Ni", "Ni", "Ni", "Ni", "Ni", "Ni", "Ni", "Ni", "Ni", "Ni", "Al", "Al", "Al", "Al", "Al", "Al", "Al", "Al", "Al", "Al", "Al", "Al", "Ni", "Ni", "Ni", "Ni", "Ni", "Ni", "Ni", "Ni", "Ni", "Ni", "Ni", "Ni"], "positions_angstrom": [[-8.055, 0.749, 5.5], [-17.789, 0.749, 5.5], [-27.524, 0.749, 5.5], [-3.188, 1.74, 5.5], [-12.922, 1.74, 5.5], [-22.657, 1.74, 5.5], [-5.55, 0.601, 5.908], [-15.284, 0.601, 5.908], [-25.019, 0.601, 5.908], [-0.683, 1.888, 5.908], [-10.418, 1.888, 5.908], [-20.152, 1.888, 5.908], [-7.527, 3.137, 6.324], [-17.261, 3.137, 6.324], [-26.995, 3.137, 6.324], [-2.659, 4.334, 6.324], [-12.394, 4.334, 6.324], [-22.128, 4.334, 6.324], [-0.09, 4.316, 6.177], [-9.824, 4.316, 6.177], [-19.559, 4.316, 6.177], [-4.957, 3.154, 6.176], [-14.692, 3.154, 6.176], [-24.426, 3.154, 6.176], [-1.02, 0.675, 8.049], [-10.755, 0.675, 8.049], [-20.489, 0.675, 8.049], [-5.888, 1.815, 8.049], [-15.622, 1.815, 8.049], [-25.356, 1.815, 8.049], [-3.328, 1.853, 8.169], [-13.062, 1.853, 8.169], [-22.796, 1.853, 8.169], [-8.194, 0.637, 8.169], [-17.929, 0.637, 8.169], [-27.663, 0.637, 8.169], [-0.454, 3.131, 8.676], [-10.189, 3.131, 8.676], [-19.923, 3.131, 8.676], [-5.322, 4.342, 8.676], [-15.056, 4.342, 8.676], [-24.79, 4.342, 8.676], [-2.758, 4.26, 8.822], [-12.492, 4.26, 8.822], [-22.226, 4.26, 8.822], [-7.625, 3.213, 8.822], [-17.359, 3.213, 8.822], [-27.094, 3.213, 8.822], [-8.545, 1.723, 10.436], [-18.275, 1.713, 10.464], [-28.016, 1.799, 10.482], [-3.678, 0.792, 10.449], [-13.421, 0.696, 10.478], [-23.145, 0.751, 10.468], [-5.991, 1.912, 10.638], [-15.734, 1.811, 10.651], [-25.455, 1.907, 10.603], [-1.132, 0.713, 10.618], [-10.857, 0.565, 10.617], [-20.592, 0.582, 10.626], [-3.107, 3.206, 11.158], [-12.836, 3.071, 11.168], [-22.58, 3.145, 11.143], [-7.967, 4.322, 11.164], [-17.716, 4.287, 11.177], [-27.434, 4.389, 11.13], [-5.405, 4.36, 11.213], [-15.163, 4.262, 11.22], [-24.881, 4.334, 11.207], [-0.533, 3.284, 11.188], [-10.282, 3.104, 11.21], [-20.016, 3.121, 11.206], [-1.451, 1.979, 12.909], [-11.164, 1.637, 12.986], [-20.966, 1.758, 12.939], [-6.3, 0.728, 12.987], [-16.061, 0.6, 13.193], [-25.811, 0.771, 12.901], [-8.611, 1.815, 12.942], [-18.41, 1.732, 13.022], [-28.1, 1.972, 13.076], [-3.721, 0.812, 12.994], [-13.499, 0.433, 13.036], [-23.277, 0.651, 13.055], [-5.758, 3.171, 13.374], [-15.488, 3.052, 13.326], [-25.264, 3.216, 13.385], [-0.902, 4.545, 13.352], [-10.674, 4.168, 13.411], [-20.379, 4.307, 13.34], [-3.239, 3.392, 13.802], [-12.997, 2.922, 13.796], [-22.759, 3.188, 13.744], [-8.136, 4.31, 13.763], [-17.9, 4.083, 13.802], [-27.609, 4.383, 13.76], [-4.592, 5.05, 15.528], [-2.03, 6.738, 15.485], [-6.918, 8.478, 15.762], [-11.903, 5.681, 15.493], [-9.494, 7.312, 15.516], [-14.252, 9.08, 15.61], [-19.176, 5.56, 15.552], [-16.808, 7.238, 15.531], [-21.53, 9.025, 15.73], [-26.273, 5.496, 15.565], [-24.007, 6.962, 15.582], [-28.962, 8.326, 15.601], [-4.478, 7.467, 15.541], [-2.087, 4.322, 15.63], [-7.01, 6.008, 15.237], [-11.823, 8.216, 15.737], [-9.461, 4.849, 15.593], [-14.324, 6.588, 15.447], [-19.21, 8.035, 15.553], [-16.58, 4.791, 15.517], [-21.504, 6.572, 15.191], [-26.502, 7.991, 15.575], [-23.982, 4.454, 15.574], [-28.736, 5.805, 15.479], [-5.732, 6.938, 17.556], [-3.342, 8.555, 17.554], [-8.146, 5.468, 17.527], [-13.086, 7.196, 17.548], [-10.581, 8.877, 17.602], [-15.48, 5.564, 17.554], [-20.387, 7.101, 17.518], [-17.898, 8.832, 17.528], [-22.77, 5.468, 17.554], [-27.65, 6.972, 17.541], [-25.207, 8.714, 17.551], [-30.035, 5.287, 17.536], [-3.289, 6.048, 17.502], [-30.147, 7.763, 17.58], [-5.739, 4.495, 17.608], [-10.632, 6.384, 17.518], [-8.227, 7.952, 17.638], [-13.042, 4.722, 17.597], [-17.937, 6.345, 17.508], [-15.5, 8.039, 17.508], [-20.256, 4.605, 17.633], [-25.179, 6.224, 17.591], [-22.789, 7.944, 17.546], [-27.623, 4.482, 17.539], [-4.521, 5.417, 19.539], [-2.088, 7.078, 19.539], [-6.955, 8.738, 19.539], [-11.822, 5.417, 19.539], [-9.388, 7.078, 19.539], [-14.256, 8.738, 19.539], [-19.123, 5.417, 19.539], [-16.689, 7.078, 19.539], [-21.556, 8.738, 19.539], [-26.424, 5.417, 19.539], [-23.99, 7.078, 19.539], [-28.857, 8.738, 19.539], [-4.521, 7.908, 19.539], [-2.088, 4.587, 19.539], [-6.955, 6.247, 19.539], [-11.822, 7.908, 19.539], [-9.388, 4.587, 19.539], [-14.256, 6.247, 19.539], [-19.123, 7.908, 19.539], [-16.689, 4.587, 19.539], [-21.556, 6.247, 19.539], [-26.424, 7.908, 19.539], [-23.99, 4.587, 19.539], [-28.857, 6.247, 19.539], [-5.738, 7.078, 21.56], [-3.304, 8.738, 21.56], [-8.172, 5.417, 21.56], [-13.039, 7.078, 21.56], [-10.605, 8.738, 21.56], [-15.472, 5.417, 21.56], [-20.34, 7.078, 21.56], [-17.906, 8.738, 21.56], [-22.773, 5.417, 21.56], [-27.64, 7.078, 21.56], [-25.207, 8.738, 21.56], [-30.074, 5.417, 21.56], [-3.304, 6.247, 21.56], [-30.074, 7.908, 21.56], [-5.738, 4.587, 21.56], [-10.605, 6.247, 21.56], [-8.172, 7.908, 21.56], [-13.039, 4.587, 21.56], [-17.906, 6.247, 21.56], [-15.472, 7.908, 21.56], [-20.34, 4.587, 21.56], [-25.207, 6.247, 21.56], [-22.773, 7.908, 21.56], [-27.64, 4.587, 21.56]]}, "run_times": ["search of a film's placings with PET-MAD (192 atoms): 99 s on 16 vCPUs (Intel Xeon).", "r²SCAN+rVV10 relaxation of a slab, 5 runs (96 to 192 atoms): 59 to 1,463 s each on 16 vCPUs (AMD EPYC, Intel Xeon)."]}